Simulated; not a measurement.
{"formula": "Nd2CuO4", "space_group": "I4/mmm", "property": "the optical frequencies, with the atoms that move in each", "method": {"name": "lattice dynamics at Γ, starting from the crystal as relaxed in PBEsol", "program": "our DFT code", "run_in": "PBEsol", "as_run": ["Our DFT code calculated the vibrations at Γ by perturbation theory in PBEsol, for the relaxed crystal."], "in_general": "The harmonic frequencies at the zone centre of the primitive cell are calculated in the ground state's own method and magnetic order, for a metal or an insulator. They leave out the longitudinal shift, anharmonicity and the rest of the zone, so they can't show that a crystal is stable. Against 15 or more crystals' measurements, r²SCAN's and HSE06's highest frequency was typically 2 or 3% off, more if soft. Our DFT code gives the force constants, or VASP the forces on displaced atoms, from which our own scripts take them. The scripts impose the crystal's symmetry and the acoustic sum rule, and find the modes.", "caveats": ["Our PAW files hold the 4f electrons of Nd in the core, as those of a trivalent ion, so its 4f moments and levels are left out unless a method treats that shell by name."]}, "notes": ["Our DFT code calculated the vibrations at Γ by perturbation theory in PBEsol, for the relaxed crystal."], "values": {"lowest_optical_vibration_at_Γ_in_cm⁻¹": 119, "highest_vibration_at_Γ_without_the_longitudinal_shift_in_cm⁻¹": 513}, "structure": {"cell": {"a": 3.922, "c": 12.203}, "sites": [["Nd", "4e", 0, 0, 0.3509], ["Cu", "2a", 0, 0, 0], ["O", "4c", 0, 0.5, 0], ["O", "4d", 0, 0.5, 0.25]], "relaxed_in": "PBEsol", "starting_structure": "a measured one from the Crystallography Open Database"}, "notes_on_the_results": {"notes": ["Optical vibrations at Γ in cm⁻¹, each with the element that has the largest share of its kinetic energy: 119 (×2, 53% Cu), 122 (80% Cu), 122 (×2, 99% Nd), 228 (100% Nd), 256 (87% O), 256 (100% O), 268 (×2, 81% O), 352 (100% O), 369 (×2, 90% O), 490 (×2, 88% O), 501 (97% O), 513 (×2, 99% O).", "Each element's frequency in cm⁻¹, if one of its atoms moved in every primitive cell, all in step, with the other atoms held, as a root mean square over sites and directions: Nd 149, Cu 199 and O 388. That leaves out the forces between an atom and its own copies, the nearest 3.9 Å away, so an atom that moved alone could be far faster. The root mean square of all the frequencies at Γ, with the three acoustic ones as zero, is 313 cm⁻¹."]}, "run_times": {"this_calculation": ["Our DFT code, PBEsol DFPT Γ-point phonons with their ground state (7 atoms, 972 k-points): 3.5 min on 16 vCPUs (Intel Xeon)."]}}